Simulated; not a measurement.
{"formula": "Rb2NaNp3O12", "space_group": "R-3m", "property": "orbital make-up of the electronic states", "method": {"name": "r²SCAN, with Löwdin's projections of the states", "program": "our DFT code", "known_error": "In our tests on 61 crystals, our DFT code and VASP agreed within 0.05 eV on a centre and 1 point on a share nine times in ten, but another choice of orbitals often changes a share by 10 to 60% of itself, and typically moves a centre by 0.1 eV, or by 0.3 for an early metal's d and 0.7 for a metal's p."}, "notes": ["Our DFT code projects the states on free atoms' orbitals, made orthogonal by Löwdin's method, and our own script averages over energy, so counts and shares are approximate.", "A shell's centre is the mean energy of the middle 80% of its filled states, over all its element's atoms, and its marks are the means around their 10% and 90% points. Its count includes its share of the bonds, so a formally empty shell has one too.", "What a shell has below the lowest energy that is counted, as in the 2s bands of N, O and F, is left out, so its count can be short.", "Energies are from the valence-band top, and states are counted down to −12 eV, or −17 for Rb 4p. A shell may have gaps between its marks, so its centre is a mean and needn't be a level. Weight in a distant band can pull a mark far out, and the centre too.", "In reality the 5f states of Np are much changed by spin–orbit coupling and by correlation, which are left out, so their figures are only a rough guide.", "The shares of the highest filled and the lowest empty state are means over any states that are degenerate with them. Those within 0.3 eV can differ, since a flatter band nearby can outweigh that state.", "The rest of the states lies in shells that aren't named, such as most elements' outer s, or in no orbital, as between the atoms. Most metals' empty p shells aren't projected on, so their neighbours' counts and shares take in part of that weight.", "The d shell of Np is wide enough to take in part of the neighbours' states, so its weight in the filled states can be too high.", "These states are calculated without spin–orbit coupling, which would split Rb 4p.", "The remaining notes are on the crystal's structure and ground state.", "Where empty 5f levels set the gap, that in r²SCAN can be far narrower than a hybrid functional's, and we haven't tested it against measurement.", "With spin–orbit coupling a gap in r²SCAN is usually too narrow, so it needn't be nearer the real one than the gap without."], "structure": {"cell": {"a": 8.028, "c": 17.417}, "sites": [["Rb", "6c", 0, 0, 0.3817], ["Na", "3a", 0, 0, 0], ["Np", "9d", 0.5, 0, 0.5], ["O", "18h", 0.1279, 0.8721, 0.1763], ["O", "18h", 0.1529, 0.8471, 0.9372]], "relaxed_in": "r²SCAN", "starting_structure": "a calculated one from the Alexandria database"}, "values": {"filled_shells": {"Rb 4p": {"electrons_per_atom": 6.0, "centre_eV": -9.61, "lower_mark_eV": -9.7, "upper_mark_eV": -9.6}, "Np 6d": {"electrons_per_atom": 1.7, "centre_eV": -3.54, "lower_mark_eV": -4.2, "upper_mark_eV": -2.4}, "Np 5f": {"electrons_per_atom": 3.5, "centre_eV": -2.22, "lower_mark_eV": -3.3, "upper_mark_eV": -0.6}, "O 2p": {"electrons_per_atom": 4.4, "centre_eV": -2.39, "lower_mark_eV": -4.0, "upper_mark_eV": -0.5}}, "shares_within_0.3_eV_of_the_valence_band_top_percent": {"O 2p": 75, "Np 5f": 17, "the rest": 8}, "shares_within_0.3_eV_of_the_conduction_band_bottom_percent": {"Np 5f": 99, "O 2p": 1}, "shares_of_the_highest_filled_state_percent": {"O 2p": 69, "Np 5f": 21, "the rest": 10}, "shares_of_the_lowest_empty_state_percent": {"Np 5f": 99}}, "ground_state": {"method": "r²SCAN", "program": "our DFT code", "energy_above_hull_meV_per_atom": 66, "magnetic_order": "none"}, "notes_on_the_results": {"notes": ["The highest energy at which Rb 4p holds most of the states is −9.52 eV, and the next band begins 5.00 eV above that."]}, "run_times": {"this_property": ["Our DFT code, r²SCAN single point with density of states (18 atoms, 4×4×4 k-mesh, 9×9×9 k-mesh for the density of states): 18 s on 16 vCPUs (AMD EPYC)."]}}